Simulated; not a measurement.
{"formula": "Ir4GaAl3", "space_group": "P4/mmm", "property": "Bader charges", "method": {"name": "r²SCAN, with Bader's analysis of the density", "program": "our DFT code", "known_error": "In our tests on over 100 crystals, our DFT code's and VASP's mean charges of an element differed by 0.01 e in the median, and by about 0.3 e at most, in perchlorates, where our DFT code's match a calculation with all the electrons."}, "notes": ["Sites are numbered by element in the order of the structure's list, and are given only where an element's atoms differ by 0.05 e or more.", "A Bader charge is not an oxidation state: in a salt it's usually smaller, and in an alloy it also counts how the atoms share the space.", "Our own script averages the atoms' charges, and gives any maximum of the density on a bond between two like atoms of a non-metal or metalloid to those atoms.", "Electrons between the atoms, as in an electride, count as an atom's unless the density has a maximum there.", "The values leave out spin–orbit coupling."], "structure": {"cell": {"a": 3.002, "c": 12}, "sites": [["Ir", "2g", 0, 0, 0.1266], ["Ir", "2g", 0, 0, 0.3755], ["Ga", "1c", 0.5, 0.5, 0], ["Al", "1d", 0.5, 0.5, 0.5], ["Al", "2h", 0.5, 0.5, 0.2511]], "relaxed_in": "r²SCAN", "starting_structure": "a calculated one from the Alexandria database"}, "values": {"mean_charges_e": {"Ir": -1.94, "Ga": 0.9, "Al": 2.29}, "charges_of_unlike_sites_e": {"Ir1": -1.6, "Ir2": -2.28}, "mean_basin_volumes_Å3": {"Ir": 21.5, "Ga": 9.6, "Al": 4.1}}, "ground_state": {"method": "r²SCAN", "program": "our DFT code", "energy_above_hull_meV_per_atom": 6, "magnetic_order": "none"}, "run_times": {"this_property": ["Our DFT code, r²SCAN single point with Bader charges (8 atoms, 768 k-points): 17 s on 4 vCPUs (AMD EPYC)."]}}